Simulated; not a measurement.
{"formula": "Cu2InGaS4", "space_group": "I-4", "property": "point defect", "of": {"defect": "interstitial H"}, "method": {"name": "HSE06 supercell at one k-point, with the atoms held where r²SCAN left them after a search in PBEsol, and corrected for its size", "program": "VASP 6.6.1, with our DFT code for the band gap and the permittivities, and pydefect 0.10.1 for the correction", "known_error": "Hydrogen's levels were 0.09 eV from measured ones on average in eight semiconductors."}, "notes": ["Charges from +1 to −1 were calculated, in a supercell of 48 atoms whose images lie 10.1 Å apart. There, at one mean-value k-point, away from Γ, VASP relaxed eleven defect structures with PBEsol, and then, with r²SCAN, the best at each charge that the defect held. A relaxation stops, often at its first step in the second functional, once it is predicted to gain under 4 meV more in the first or 8 meV in the second, and that gain is counted. One that runs out of steps may have up to 50 meV left. The size correction (after Kumagai and Oba) uses a static permittivity of 10.3 to 10.9 by axis.", "Only its likeliest places were calculated, so a lower one may have been missed. Only the nearest neighbours are listed, so longer bonds may be left out.", "The remaining notes are on the crystal's structure and ground state.", "r²SCAN puts Cu's and Ag's filled d levels too high, so such a compound's gap is typically 0.6 to 1.1 eV too narrow, and can close."], "structure": {"cell": {"a": 5.416, "c": 10.839}, "sites": [["Cu", "2a", 0, 0, 0], ["Cu", "2c", 0, 0.5, 0.25], ["In", "2b", 0, 0, 0.5], ["Ga", "2d", 0, 0.5, 0.75], ["S", "8g", 0.2342, 0.2363, 0.8685]], "relaxed_in": "r²SCAN", "starting_structure": "a calculated one from the Open Quantum Materials Database"}, "values": {"host_band_gap_eV": 1.67, "stable_charges": [1, -1], "transition_levels": [{"charges": "+1/-1", "above_valence_band_eV": 1.3, "below_conduction_band_eV": 0.37}]}, "ground_state": {"method": "r²SCAN", "program": "our DFT code", "energy_above_hull_meV_per_atom": 4, "magnetic_order": "none"}, "notes_on_the_results": {"notes": ["VASP then ran HSE06 on three of the defect's structures and on the perfect cell, with the atoms held. Those are the states that were stable in r²SCAN or might become so, and the hybrid hasn't tested any other charge. The valence-band top is the perfect cell's highest level, moved by r²SCAN's step from its k-point to the true top, and the gap of 1.7 eV is HSE06's by our DFT code.", "As the Fermi level rises through the gap, the defect's charge goes from +1 to −1. (+1/−1) lies 1.30 eV above the valence-band top and 0.37 eV below the conduction-band bottom. It takes more than one electron at once (negative U), and there the charge 0 lies 0.32 eV higher.", "Counting from the valence-band top, the study from r²SCAN's energies, in the same gap, has (+1/−1) at 1.25 eV.", "At a charge of +1, it has 1 S at 1.39 Å, and one Cu atom has moved 0.7 Å away from it. At a charge of −1, it has 1 Ga at 1.70 Å and 1 In at 1.97 Å."]}, "run_times": {"this_property": ["Our DFT code, r²SCAN single point (8 atoms, 75 k-points): 11 s on 4 vCPUs (AMD EPYC).", "Our DFT code, HSE06 single point (8 atoms, 5×5×5 k-mesh): 37 s on 16 vCPUs (AMD EPYC).", "Our DFT code, r²SCAN single point with band energies (8 atoms, 128 k-points, bands at 4 k-points): 14 s on 4 vCPUs (AMD EPYC).", "Our DFT code, r²SCAN DFPT Γ-point phonons, permittivity and Born charges with their ground state (8 atoms, 245 k-points, further k-points of its own for the field's response): 67 s on 16 vCPUs (AMD EPYC).", "pydefect, finite-size charge corrections, 18 runs: 2 to 5 s each on 4 vCPUs (AMD EPYC), summing to 52 s.", "Its runs, timed or not, include those on the perfect crystal, and the semilocal search for the defect's structures."]}}